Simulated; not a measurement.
{"material": "amorphous SiO₂/largely crystalline HfO₂ with an oxide layer of 75% Ta and 25% Al", "family": "dipole layers between amorphous silica and largely crystalline hafnia", "design": {"dopant": "Al", "codopant": "Ta", "share": 75}, "added_cations_1e14_per_cm2": {"Al": 1.81, "Ta": 5.44}, "method": "Learned potentials made this structure. NEP89 quenched the two films, and PET-MAD relaxed them, and then, with every mass set to 25 u, melted the middle of the stack at 5000 K, held it at 3200 K for 4.5 ps, cooled it to 1400 K in 9 ps and then to 100 K, and relaxed it. r²SCAN at 500 eV (PAW, Γ point, dipole correction) then relaxed it for up to 12 steps, towards 0.12 eV/Å. Atoms tagged 0 stayed where the potentials put them, and those tagged 2 moved as one body. The undoped stacks' and crystalline oxides' values were calculated beforehand in the DFT code, with the same PAW files. A threshold shift is the vacuum step of a blank, which is the same stack with a layer of HfO₂, less this stack's.", "check_against_measurements": "This method missed its check: for six elements, differences between mean shifts were 0.32 V off, where 0.25 was allowed and predicting no change gives 0.44. That supports a large change's direction, and not its size. The other quantities are unchecked. Measured with Al alone, in other stacks: +40 mV for each 10¹⁴/cm² (Suarez-Segovia et al., IEEE Electron Device Letters), and +0.12 V for 0.56 nm of its oxide (Zheng et al., IEEE Transactions on Electron Devices, 2022).", "limits": "There is no silicon channel, gate metal or fixed charge, and the layer was put at the interface by hand. The potentials have no explicit long-range electrostatics. PET-MAD's energies favour large dipoles more than r²SCAN's do, so it probably exaggerates differences between layers. The slab's free faces can set its gap. The melt's height is fixed by an assumed volume for each oxide, which the added thickness mostly repeats.", "note": "This is one small glass. Its step scatters from glass to glass by 0.6 to 1.2 V, depending on the layer, so only the mean of many is a prediction. A state's shares are as the DFT code divides it among the atoms, and another division would give other shares.", "zero_of_the_shifts": "The blank only adds HfO₂ to HfO₂, which should shift nothing, yet its vacuum step lies 0.26 ± 0.05 V from that of the stack with no layer, for an unknown cause. So the zero of these shifts is unsure by about that much, and those from the blank were mostly more negative than the measured ones.", "threshold_shift_of_all_cells_V": {"mean": 0.017, "standard_error": 0.079, "cells": 126, "mean_from_the_stack_with_no_layer": 0.278}, "r2SCAN": {"vacuum_step_hafnia_less_silica_eV": -1.969, "slab_gap_eV": 4.171, "highest_filled_state_shares": {"Si": 0.02, "O": 0.96, "Hf": 0.01, "Al": 0.0, "Ta": 0.01}, "lowest_empty_state_shares": {"Si": 0.0, "O": 0.37, "Hf": 0.38, "Al": 0.0, "Ta": 0.24}, "threshold_shift_V": -0.433, "largest_force_left_eV_per_angstrom": 0.107, "dopants": {"Al": {"effective_coordination_number": 4.36, "oxygen_bond_angstrom": 1.791, "share_of_its_oxygens_on_Si": 0.0, "share_of_its_oxygens_on_Hf": 0.75}, "Ta": {"effective_coordination_number": 4.49, "oxygen_bond_angstrom": 1.908, "share_of_its_oxygens_on_Si": 0.19, "share_of_its_oxygens_on_Hf": 0.62}}, "Si_O_Si_bridges": 43, "oxygens_on_one_Si": 10, "O_O_bonds": 0}, "structure_from_the_learned_potentials": {"cell_angstrom": [10.5, 10.5, 29.0], "elements": "Si O O O O O Si Si Si O O Si O O O O Si O Si O O Si Si O O O Si O O Si O O Si Si O Si O Si O O Si Si Si O O O O O Si O O O O O O O O O Si O O O Si O Si O Si O O O Si O Hf Hf Hf O O O O O O O O O O O O Hf Hf Hf O O Hf Hf Hf O Hf Hf O Hf Hf O O O O O Hf O O O Hf Hf O Hf O O O Hf O Hf O O O O O O O O Hf O O O O O O Hf Hf Hf O Hf O O O O O O O O Al O O O O O O O Ta O O O O Ta Ta O O Ta Ta Al Ta O", "tags": "11100010111010010101100000010100011110001100100101010010101101101001010122221122211221111112112221212121112211112111221221111222221221212221112211111111111111111111111111", "positions_angstrom": [[9.968, 4.836, 11.028], [9.117, 5.122, 9.654], [4.273, 10.306, 9.735], [1.648, 9.165, 5.4], [3.771, 7.743, 5.022], [7.476, 1.032, 5.663], [1.047, 2.591, 12.219], [8.667, 5.42, 8.076], [4.232, 5.547, 14.152], [1.179, 1.021, 11.854], [6.027, 4.166, 10.542], [5.131, 8.196, 5.809], [10.465, 9.211, 12.104], [7.151, 5.95, 7.956], [3.136, 3.356, 6.965], [5.988, 6.882, 11.129], [9.757, 3.975, 6.053], [3.112, 6.514, 13.499], [4.71, 3.02, 6.937], [4.652, 2.148, 11.34], [2.06, 4.32, 9.095], [0.182, 9.459, 6.016], [2.316, 7.725, 5.718], [6.136, 0.165, 7.685], [9.752, 8.157, 5.678], [8.655, 4.036, 7.242], [6.038, 0.501, 6.125], [1.67, 9.698, 9.985], [9.465, 2.635, 5.248], [2.302, 4.714, 10.652], [4.958, 1.707, 5.999], [1.26, 6.576, 5.299], [10.224, 6.617, 5.863], [3.18, 9.225, 10.315], [6.634, 1.358, 13.499], [5.564, 2.658, 10.06], [3.575, 4.139, 14.611], [5.891, 5.716, 6.967], [1.317, 1.88, 8.266], [0.708, 3.971, 6.77], [5.855, 10.428, 9.236], [5.284, 5.411, 11.37], [0.189, 0.71, 8.425], [9.818, 6.382, 7.435], [8.049, 8.554, 11.715], [0.458, 9.828, 7.592], [9.933, 0.17, 5.3], [6.478, 1.263, 10.001], [9.016, 1.282, 6.016], [10.26, 3.26, 11.397], [6.062, 6.858, 5.793], [10.07, 0.424, 9.903], [9.345, 1.273, 7.637], [4.539, 5.926, 7.858], [3.531, 7.793, 9.64], [2.402, 7.455, 7.328], [9.237, 5.398, 12.381], [9.585, 5.311, 5.125], [0.556, 10.303, 11.027], [3.743, 5.417, 10.814], [4.741, 8.423, 7.38], [3.076, 9.076, 11.91], [9.009, 8.982, 12.942], [5.104, 2.772, 8.481], [6.533, 8.421, 11.205], [5.697, 9.625, 5.302], [1.774, 3.389, 7.836], [0.948, 5.577, 10.986], [5.662, 4.224, 6.367], [5.312, 5.173, 12.968], [3.788, 7.325, 8.135], [6.542, 9.045, 9.702], [4.418, 4.5, 23.538], [7.918, 9.752, 23.557], [6.167, 1.836, 22.442], [7.918, 0.72, 22.164], [2.716, 7.262, 20.319], [2.51, 4.889, 17.028], [6.169, 8.458, 23.926], [4.419, 3.247, 21.954], [7.921, 8.502, 21.971], [8.054, 2.121, 18.318], [6.589, 1.047, 16.285], [6.165, 5.647, 23.971], [6.164, 0.401, 23.978], [7.784, 10.11, 18.588], [4.594, 5.048, 18.934], [2.263, 8.276, 13.522], [4.397, 8.532, 19.854], [1.956, 3.486, 15.432], [6.231, 7.628, 20.271], [4.418, 0.72, 22.156], [8.031, 8.537, 19.798], [0.825, 3.284, 19.818], [4.417, 9.754, 23.553], [0.917, 0.721, 22.157], [0.917, 4.501, 23.544], [8.037, 3.384, 19.866], [4.42, 8.5, 21.97], [6.265, 1.056, 18.221], [7.916, 4.5, 23.542], [0.131, 4.354, 18.156], [2.667, 0.404, 23.974], [6.171, 2.444, 20.166], [5.304, 10.114, 19.222], [0.959, 6.867, 18.502], [2.669, 7.09, 22.451], [9.664, 3.208, 23.917], [9.617, 2.02, 20.297], [0.891, 1.821, 18.431], [4.248, 3.325, 19.83], [1.018, 8.559, 19.68], [9.67, 8.46, 23.927], [4.732, 8.181, 16.247], [9.746, 4.622, 20.43], [9.991, 8.382, 16.121], [7.918, 5.975, 22.158], [9.667, 1.838, 22.446], [1.516, 9.827, 14.867], [9.669, 7.091, 22.452], [2.669, 5.649, 23.972], [0.891, 9.883, 17.845], [8.559, 5.893, 15.667], [9.637, 7.236, 20.321], [2.648, 2.04, 20.265], [2.669, 3.208, 23.909], [0.913, 3.248, 21.96], [9.669, 0.403, 23.978], [2.668, 1.837, 22.44], [7.917, 3.248, 21.957], [4.368, 2.042, 18.268], [9.667, 5.648, 23.972], [0.919, 5.973, 22.158], [8.604, 2.817, 14.846], [0.918, 8.499, 21.97], [9.627, 0.711, 18.521], [0.918, 9.755, 23.553], [6.168, 7.091, 22.45], [6.166, 3.206, 23.911], [2.678, 0.777, 18.246], [2.399, 4.553, 19.881], [9.839, 9.727, 19.932], [4.419, 5.973, 22.153], [2.668, 8.461, 23.924], [8.641, 7.765, 14.016], [8.481, 7.394, 18.089], [9.49, 0.562, 16.385], [2.662, 9.765, 19.684], [3.079, 0.151, 15.314], [8.809, 10.333, 13.785], [5.686, 9.499, 12.123], [2.368, 1.604, 16.218], [3.968, 7.507, 18.043], [0.58, 7.199, 13.75], [4.868, 6.384, 15.401], [3.911, 0.865, 13.903], [8.027, 1.195, 15.019], [7.915, 4.988, 18.737], [3.8, 8.889, 14.682], [1.129, 2.661, 13.804], [6.668, 8.574, 16.178], [8.323, 7.667, 16.147], [2.888, 5.857, 18.508], [2.306, 3.404, 11.584], [3.746, 10.055, 16.896], [9.651, 5.767, 18.869], [5.177, 0.799, 12.603], [0.323, 9.897, 16.138], [9.82, 5.929, 14.114], [0.462, 4.827, 15.005]]}, "structure_after_r2SCAN": {"cell_angstrom": [10.5, 10.5, 29.0], "elements": "Si O O O O O Si Si Si O O Si O O O O Si O Si O O Si Si O O O Si O O Si O O Si Si O Si O Si O O Si Si Si O O O O O Si O O O O O O O O O Si O O O Si O Si O Si O O O Si O Hf Hf Hf O O O O O O O O O O O O Hf Hf Hf O O Hf Hf Hf O Hf Hf O Hf Hf O O O O O Hf O O O Hf Hf O Hf O O O Hf O Hf O O O O O O O O Hf O O O O O O Hf Hf Hf O Hf O O O O O O O O Al O O O O O O O Ta O O O O Ta Ta O O Ta Ta Al Ta O", "tags": "11100010111010010101100000010100011110001100100101010010101101101001010122221122211221111112112221212121112211112111221221111222221221212221112211111111111111111111111111", "positions_angstrom": [[10.066, 4.876, 10.976], [9.171, 5.14, 9.634], [4.387, 10.347, 9.746], [1.648, 9.165, 5.4], [3.771, 7.743, 5.022], [7.476, 1.032, 5.663], [1.162, 2.638, 12.14], [8.667, 5.42, 8.076], [4.319, 5.645, 14.001], [1.294, 1.072, 11.765], [6.148, 4.179, 10.473], [5.131, 8.196, 5.809], [10.649, 9.205, 12.064], [7.151, 5.95, 7.956], [3.136, 3.356, 6.965], [6.143, 6.887, 10.988], [9.757, 3.975, 6.053], [3.216, 6.607, 13.308], [4.71, 3.02, 6.937], [4.7, 2.188, 11.269], [2.073, 4.342, 9.071], [0.182, 9.459, 6.016], [2.316, 7.725, 5.718], [6.136, 0.165, 7.685], [9.752, 8.157, 5.678], [8.655, 4.036, 7.242], [6.038, 0.501, 6.125], [1.767, 9.767, 9.904], [9.465, 2.635, 5.248], [2.394, 4.768, 10.602], [4.958, 1.707, 5.999], [1.26, 6.576, 5.299], [10.224, 6.617, 5.863], [3.263, 9.284, 10.266], [6.741, 1.369, 13.288], [5.638, 2.685, 10.022], [3.657, 4.243, 14.464], [5.891, 5.716, 6.967], [1.317, 1.88, 8.266], [0.708, 3.971, 6.77], [5.954, 10.454, 9.232], [5.404, 5.442, 11.256], [0.189, 0.71, 8.425], [9.818, 6.382, 7.435], [8.237, 8.559, 11.552], [0.458, 9.828, 7.592], [9.933, 0.17, 5.3], [6.57, 1.291, 9.995], [9.016, 1.282, 6.016], [10.38, 3.3, 11.315], [6.062, 6.858, 5.793], [10.099, 0.406, 9.91], [9.345, 1.273, 7.637], [4.539, 5.926, 7.858], [3.572, 7.827, 9.639], [2.402, 7.455, 7.328], [9.322, 5.424, 12.319], [9.585, 5.311, 5.125], [0.67, 10.337, 10.975], [3.86, 5.439, 10.698], [4.741, 8.423, 7.38], [3.178, 9.221, 11.862], [9.134, 9.008, 12.817], [5.104, 2.772, 8.481], [6.692, 8.416, 11.111], [5.697, 9.625, 5.302], [1.774, 3.389, 7.836], [1.042, 5.638, 10.948], [5.662, 4.224, 6.367], [5.429, 5.256, 12.858], [3.788, 7.325, 8.135], [6.666, 9.072, 9.627], [4.554, 4.652, 23.307], [8.054, 9.904, 23.326], [6.304, 1.988, 22.211], [8.054, 0.872, 21.933], [2.844, 7.404, 20.096], [2.638, 4.996, 16.864], [6.306, 8.61, 23.695], [4.555, 3.399, 21.723], [8.058, 8.654, 21.74], [8.189, 2.288, 18.09], [6.723, 1.206, 16.058], [6.302, 5.799, 23.74], [6.301, 0.553, 23.747], [7.881, 10.291, 18.412], [4.736, 5.206, 18.738], [2.29, 8.333, 13.397], [4.518, 8.701, 19.634], [2.077, 3.551, 15.314], [6.353, 7.803, 20.048], [4.554, 0.872, 21.925], [8.156, 8.695, 19.576], [0.962, 3.436, 19.589], [4.554, 9.906, 23.322], [1.054, 0.873, 21.926], [1.054, 4.653, 23.313], [8.169, 3.534, 19.634], [4.556, 8.652, 21.739], [6.389, 1.228, 17.991], [8.052, 4.652, 23.311], [0.232, 4.484, 17.938], [2.804, 0.556, 23.743], [6.307, 2.589, 19.936], [5.378, 10.305, 19.0], [1.086, 7.002, 18.278], [2.806, 7.242, 22.22], [9.8, 3.36, 23.686], [9.756, 2.174, 20.07], [1.026, 1.963, 18.218], [4.39, 3.478, 19.602], [1.128, 8.699, 19.449], [9.807, 8.612, 23.696], [4.838, 8.294, 16.06], [9.887, 4.78, 20.21], [10.036, 8.578, 15.963], [8.055, 6.127, 21.927], [9.803, 1.99, 22.215], [1.591, 9.942, 14.689], [9.806, 7.243, 22.221], [2.806, 5.801, 23.74], [0.999, 10.017, 17.645], [8.683, 6.002, 15.63], [9.773, 7.382, 20.093], [2.79, 2.192, 20.033], [2.805, 3.36, 23.678], [1.049, 3.4, 21.729], [9.805, 0.555, 23.747], [2.804, 1.989, 22.209], [8.054, 3.4, 21.726], [4.499, 2.223, 18.027], [9.804, 5.8, 23.741], [1.056, 6.125, 21.927], [8.673, 2.952, 14.526], [1.054, 8.651, 21.739], [9.75, 0.867, 18.316], [1.054, 9.907, 23.322], [6.305, 7.243, 22.219], [6.303, 3.358, 23.68], [2.834, 0.916, 18.058], [2.535, 4.702, 19.689], [9.96, 9.872, 19.714], [4.555, 6.125, 21.922], [2.804, 8.613, 23.693], [8.715, 7.806, 13.884], [8.572, 7.556, 17.904], [9.603, 0.747, 16.179], [2.767, 9.901, 19.488], [3.173, 0.212, 15.144], [8.916, 10.384, 13.612], [5.847, 9.453, 12.063], [2.487, 1.667, 16.055], [4.094, 7.648, 17.85], [0.664, 7.198, 13.764], [4.958, 6.492, 15.244], [4.047, 0.914, 13.775], [8.142, 1.323, 14.783], [8.018, 5.148, 18.537], [3.822, 8.942, 14.54], [1.234, 2.688, 13.724], [6.757, 8.747, 15.957], [8.398, 7.818, 15.958], [3.02, 6.001, 18.322], [2.421, 3.474, 11.548], [3.886, 10.168, 16.718], [9.758, 5.911, 18.641], [5.267, 0.776, 12.446], [0.41, 10.061, 15.949], [9.894, 5.92, 14.066], [0.525, 4.808, 14.938]]}, "run_times": ["melt and quench of 2 cells with the learned potential PET-MAD, 64 runs (170 atoms): 2,696 to 5,265 s each on 4 vCPUs (AMD EPYC, Intel Xeon).", "r²SCAN relaxation, 128 runs (170 atoms): 122 to 1,030 s each on 16 vCPUs (AMD EPYC, Intel Xeon).", "HSE06 single point, 4 runs (170 atoms): 577 to 1,175 s each on 16 vCPUs (Intel Xeon)."]}